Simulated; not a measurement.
{"formula": "W", "space_group": "Pm-3n", "property": "dilute substitutional solute", "of": {"solute": "Mn"}, "method": {"name": "r²SCAN supercell, relaxed in a fixed cell and corrected for its strain", "program": "dft", "known_error": "In pure non-magnetic metals, plain r²SCAN missed 22 measured heats of solution by 0.13 eV on average and up to 0.5, 32 changes of volume by 0.6 Å³ and up to 3.8, with transition metals' the worst, and 18 bindings with a vacancy by 0.07 eV and up to 0.2, and all three heats at saturation were 0.3 to 0.7 eV too high."}, "notes": ["One atom of Mn took the place of one of W in a supercell of 64 atoms that repeats every 10.1 Å, and the atoms were relaxed in the fixed cell. Each of two unlike sites was calculated.", "No site between the atoms was calculated. Each relaxation kept its starting symmetry, so a lower form with less would have been missed. Zero-point motion and the entropy of vibrations are left out.", "An element's sites are numbered in the order in which the structure lists them.", "The values leave out spin–orbit coupling.", "The remaining notes are on the crystal's structure and ground state.", "A real form can lie above another if it is made at high pressure or temperature. DFT can also misrank two forms, as r²SCAN puts rutile above anatase, and hcp Co above bcc."], "structure": {"cell": {"a": 5.054}, "sites": [["W", "2a", 0, 0, 0], ["W", "6c", 0.25, 0, 0.5]], "relaxed_in": "r²SCAN", "starting_structure": "a calculated one from the Open Quantum Materials Database"}, "values": {"replaces": "W", "site": ["W", "2a", 0, 0, 0], "heat_of_solution_from_its_element_eV": 0.48, "the_same_with_the_replaced_atom_put_in_its_reference_form_eV": 0.37, "heat_of_solution_at_saturation_eV": null, "change_of_volume_Å3_per_solute_atom": -3.9, "solute_moment_μB": 2.8}, "ground_state": {"method": "r²SCAN", "program": "dft", "energy_above_hull_meV_per_atom": 111, "magnetic_order": "none"}, "notes_on_the_results": {"notes": ["Its heat of solution on W1 is 0.37 eV, counted from antiferromagnetic δ-Mn (space group Im-3m, lower in r²SCAN than its usual form). It would be 0.74 eV on W2. None of the compounds of Mn that were calculated would form first, so the heat at saturation is the same. The higher that is, the less dissolves. The heats in these notes put the replaced atom in its element's reference form, which by this method lies 110 meV per atom below the host. That lowers them by as much, or by more where a compound sets one. The heat at saturation isn't settled for this form of the host, and is only for information.", "Relaxing moves the nearest atoms: 12 W by 0.02 Å inwards on average. By the cell's stress and the host's bulk modulus, each atom of Mn would shrink the crystal by 3.9 Å³, or 24% of a mean atom's volume. The Mn has a moment of 2.77 μB. A real solute's may fluctuate or be screened, which this calculation can't show, and its size and heat depend on it. The cell has a net moment of 2.11 μB, along the solute's.", "The remaining notes are on the crystal's structure and ground state.", "The crystal lies 111 meV per atom above another structure of this formula, a measured one (COD 9006486) in space group Im-3m."]}, "run_times": {"this_property": ["Choice of a supercell: 2 s on 16 vCPUs (AMD EPYC).", "r²SCAN single point, 3 runs (8 atoms, 1,024 k-points): 7 to 11 s each on 4 vCPUs (AMD EPYC), summing to 27 s.", "r²SCAN single point, 4 runs (64 atoms, spin-polarised): from 33 s (3×3×3 k-mesh) to 4.5 min (128 k-points) on 16 vCPUs (AMD EPYC), summing to 8.8 min.", "r²SCAN relaxation in a fixed cell, 6 runs (64 atoms, 3×3×3 k-mesh): from 20 s (3 steps) to 2.7 min (spin-polarised, 5 steps) on 16 vCPUs (AMD EPYC), summing to 6.2 min.", "Together these used 4.1 vCPU-hours.", "Its runs, timed or not, include those on the perfect crystal, but not any shared ones behind its elements' energies and its competing phases."]}}